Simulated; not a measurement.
{"formula": "La2TiAu3Al4", "space_group": "P-4m2", "property": "Bader charges", "method": {"name": "r²SCAN, with Bader's analysis of the density", "program": "our DFT code", "known_error": "In our tests on over 100 crystals, our DFT code's and VASP's mean charges of an element differed by 0.01 e in the median, and by about 0.3 e at most, in perchlorates, where our DFT code's match a calculation with all the electrons."}, "notes": ["Sites are numbered by element in the order of the structure's list, and are given only where an element's atoms differ by 0.05 e or more.", "A Bader charge is not an oxidation state: in a salt it's usually smaller, and in an alloy it also counts how the atoms share the space.", "Our own script averages the atoms' charges, and gives any maximum of the density on a bond between two like atoms of a non-metal or metalloid to those atoms.", "Electrons between the atoms, as in an electride, count as an atom's unless the density has a maximum there.", "The values leave out spin–orbit coupling."], "caution": "The crystal's structure or ground state is in some doubt; see the notes after the results.", "structure": {"cell": {"a": 4.352, "c": 11.104}, "sites": [["La", "2g", 0, 0.5, 0.2504], ["Ti", "1a", 0, 0, 0], ["Au", "1b", 0.5, 0.5, 0], ["Au", "2g", 0, 0.5, 0.6276], ["Al", "1c", 0.5, 0.5, 0.5], ["Al", "1d", 0, 0, 0.5], ["Al", "2g", 0, 0.5, 0.8596]], "relaxed_in": "r²SCAN", "starting_structure": "a calculated one from the Alexandria database"}, "values": {"mean_charges_e": {"La": 1.53, "Ti": 0.88, "Au": -2.7, "Al": 1.04}, "charges_of_unlike_sites_e": {"Au1": -2.36, "Au2": -2.88, "Al1": 1.61, "Al2": 1.6, "Al3": 0.48}, "mean_basin_volumes_Å3": {"La": 22.7, "Ti": 14.7, "Au": 33.8, "Al": 12.3}}, "ground_state": {"method": "r²SCAN", "program": "our DFT code", "energy_above_hull_meV_per_atom": 58, "magnetic_order": "antiferromagnetic"}, "notes_on_the_results": {"notes": ["The remaining notes are on the crystal's structure and ground state.", "DFT often gives a metal weak moments that the real one lacks, so this one's may not be real."]}, "run_times": {"this_property": ["Our DFT code, r²SCAN single point with Bader charges (20 atoms, 243 k-points, spin-polarised): 2.4 min on 16 vCPUs (AMD EPYC)."]}}